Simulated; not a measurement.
{"formula": "Li3Co3FeO8", "space_group": "C2/m", "property": "effective masses", "method": {"name": "r²SCAN+U without spin–orbit coupling or phonons, as the bare bands' conductivity masses, averaged over each edge's carriers at 300 K", "program": "The DFT code and BoltzTraP2 26.3.1"}, "notes": ["A carrier's mass is the harmonic mean over directions.", "The distance to the next band is the least at one k-point, among the states within 0.1 eV of the edge.", "The masses are averaged over magnetic domains.", "The moments are held in their order, which a real crystal may have lost at 300 K. Another order, even of nearly the same energy, can halve or double a heavy mass.", "These masses can depend strongly on the U, and with the same U two codes differed by a quarter in one of our tests. Real carriers in such a crystal may hop as small polarons, which are left out.", "The remaining notes are on the crystal's structure and ground state.", "In our tests on oxides, the gap in r²SCAN with a U missed measured ones by 0.5 eV on average, and was about as often too wide as too narrow.", "r²SCAN+U can choose the wrong magnetic order, or give one to a crystal that really has none."], "caution": "Some of these results are doubtful; see the notes after them.", "structure": {"cell": {"a": 9.741, "b": 5.564, "c": 5.699, "beta": 123.72}, "sites": [["Li", "2a", 0, 0, 0], ["Li", "4e", 0.25, 0.25, 0], ["Co", "2c", 0, 0, 0.5], ["Co", "4f", 0.25, 0.25, 0.5], ["Fe", "2d", 0, 0.5, 0.5], ["O", "4i", 0.2328, 0, 0.7118], ["O", "4i", 0.2632, 0, 0.2818], ["O", "8j", 0.013, 0.2517, 0.2877]], "relaxed_in": "r²SCAN+U (U = 2.3 eV on Co and 2.5 eV on Fe)", "starting_structure": "a calculated one from the Materials Project"}, "values": {"electron_mass_mₑ": 2.5, "electron_masses_by_direction_mₑ": {"at 4° from a": 1.5, "along b": 2.7, "at 4° from the normal to the ab plane": 5.7}, "electron_density_of_states_mass_mₑ": 2.7, "effective_density_of_conduction_states_at_300_K_per_cm3": 1.1e+20, "distance_to_the_next_conduction_band_of_its_spin_eV": 0.21, "hole_mass_mₑ": 4.4, "hole_masses_by_direction_mₑ": {"at 16° from the normal to the bc plane": 3.1, "along b": 5.1, "at 16° from c": 6.2}, "hole_density_of_states_mass_mₑ": 7.9, "effective_density_of_valence_states_at_300_K_per_cm3": 5.5e+20, "distance_to_the_next_valence_band_of_its_spin_eV": 0.0}, "ground_state": {"method": "r²SCAN+U", "program": "dft", "energy_above_hull_meV_per_atom": 65, "magnetic_order": "antiferromagnetic"}, "notes_on_the_results": {"notes": ["The gap of these bands, 1.46 eV, is well under HSE06's, 2.70, but HSE06 can overstate the gaps of such compounds, so either may be the nearer.", "The magnetic cell is twice as large as the crystal's primitive cell. That folds the bands, so the next band can be the same one, brought from another wavevector.", "The remaining notes are on the crystal's structure and ground state.", "Another structure of this formula, one from the Materials Project in space group R-3m, lies 12 meV per atom below the crystal."], "on_the_method": {"known_error": "We have no test on magnets or on bands as narrow as its holes', whose masses depend strongly on the functional and the U, and whose real carriers often hop as small polarons."}}, "run_times": {"this_property": ["r²SCAN+U single point with band energies, 5 runs (30 atoms, 192 k-points, spin-polarised): from 2.0 min (bands at 106 k-points) to 3.5 min (bands at 286 k-points) on 16 vCPUs (Intel Xeon), summing to 15 min.", "BoltzTraP2, band interpolation and Boltzmann transport (30 atoms, 22 bands, 620 irreducible k-points): 17 s on 4 vCPUs (AMD EPYC).", "Together these used 3.9 vCPU-hours."]}}